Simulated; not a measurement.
{"material": "amorphous Ge₂₅Si₈Se₅₃Te₁₄", "nominal_atomic_percent": {"Ge": 25.0, "Se": 53.0, "Si": 8.0, "Te": 14.0}, "how_its_cells_were_made": "A learned potential (a NEP) cooled 6 melts of about 100 atoms (starting temperature 1200 K) at 0.7 K/ps, under 0.3 GPa, and another, PET-MAD, annealed them. VASP, in r²SCAN+rVV10 without spin, then relaxed each glass's atoms and volume at 0 K. The melts were cooled under a load, which was chosen to bring six trial glasses near their measured densities. So fast a quench leaves more disorder than a real glass has, and the composition may really crystallise or unmix.", "cell": "Number 6 of 6. One cell's values scatter about the glass's.", "atoms_in_the_cell": {"Ge": 25, "Se": 53, "Si": 8, "Te": 14}, "structure": {"method": "A learned potential's quench, last relaxed in r²SCAN+rVV10 by our DFT code.", "cubic_cell_side_angstrom": 14.598, "positions_angstrom": {"Ge": [[8.31, 13.85, 12.14], [9.74, 3.33, 5.55], [5.41, 4.76, 8.9], [11.81, 0.39, 3.59], [0.67, 5.14, 1.26], [11.59, 6.57, 13.9], [1.45, 0.93, 11.63], [10.21, 9.01, 8.95], [7.28, 1.28, 0.3], [7.42, 7.57, 13.18], [12.62, 10.23, 12.65], [8.61, 3.23, 2.38], [4.73, 14.38, 13.13], [8.76, 10.87, 6.23], [11.09, 3.92, 2.41], [3.79, 8.15, 13.25], [1.82, 6.28, 8.08], [3.55, 3.4, 6.12], [1.21, 8.35, 11.32], [1.63, 5.94, 4.38], [12.85, 5.51, 10.21], [1.04, 9.2, 6.21], [5.15, 11.57, 6.25], [7.62, 6.64, 9.79], [10.83, 14.18, 0.08]], "Se": [[14.25, 10.94, 7.2], [3.28, 4.26, 1.06], [6.87, 3.58, 0.81], [1.46, 2.97, 6.85], [12.11, 5.93, 1.61], [0.24, 10.45, 11.85], [11.51, 8.4, 7.03], [4.22, 2.08, 4.19], [3.01, 1.44, 9.91], [13.19, 5.35, 12.7], [10.0, 6.79, 9.75], [10.97, 12.99, 2.42], [7.12, 4.48, 10.6], [7.26, 12.64, 5.72], [4.07, 9.98, 0.15], [8.51, 0.94, 8.77], [12.07, 8.84, 14.51], [3.48, 9.07, 11.06], [13.9, 0.2, 10.94], [7.76, 4.0, 4.43], [6.96, 8.52, 11.07], [9.57, 4.12, 7.73], [7.9, 9.5, 14.43], [6.07, 13.33, 11.5], [5.38, 9.27, 5.76], [3.76, 5.71, 5.43], [9.18, 12.53, 13.9], [11.1, 2.84, 10.87], [5.06, 11.93, 8.59], [6.13, 7.68, 2.57], [2.21, 0.94, 1.43], [8.66, 0.83, 2.18], [14.59, 3.76, 9.87], [5.4, 6.46, 13.75], [5.44, 2.85, 7.47], [4.61, 2.18, 12.95], [0.74, 3.77, 3.61], [14.53, 7.42, 9.59], [11.6, 4.47, 4.66], [8.39, 1.53, 12.82], [12.27, 1.37, 7.92], [13.69, 13.79, 4.51], [12.63, 9.98, 3.95], [5.72, 14.16, 0.68], [10.81, 12.07, 6.58], [1.02, 2.85, 13.04], [2.72, 8.67, 7.72], [6.45, 6.6, 7.76], [6.37, 11.23, 2.58], [8.93, 9.24, 4.5], [8.1, 9.91, 8.31], [12.5, 1.99, 1.96], [1.66, 7.13, 2.36]], "Si": [[6.73, 9.42, 3.94], [2.67, 2.75, 2.74], [13.02, 12.08, 3.13], [2.79, 2.41, 14.35], [13.09, 2.1, 9.94], [10.35, 2.25, 8.79], [12.3, 10.39, 6.2], [6.05, 9.48, 1.16]], "Te": [[9.18, 5.67, 13.43], [14.24, 6.96, 5.75], [2.08, 10.25, 3.95], [2.6, 12.17, 9.09], [2.32, 13.47, 13.04], [1.53, 6.89, 13.43], [3.35, 5.35, 10.2], [3.04, 12.57, 5.0], [9.66, 13.52, 9.94], [0.07, 11.61, 1.28], [9.97, 0.74, 5.4], [13.08, 12.61, 13.8], [2.11, 0.08, 7.96], [10.58, 10.59, 11.05]]}}, "density": {"method": "The volume that VASP's r²SCAN+rVV10 gave after the learned potential's quench.", "known_error": "It was about 4% under the measured density in 32 chalcogenide glasses and films.", "g_per_cm3": 4.28}, "thermal_conductivity": {"method": "Calculated by the harmonic theory of Allen and Feldman, in r²SCAN+rVV10 without spin, by our plane-wave PAW DFT code. That relaxed the cell's atoms again at its volume, to 0.003 eV/Å, and found its force constants by perturbation theory, at 300 eV and Γ. They were interpolated to 4×4×4 wavevectors, with the long-ranged forces of the Born charges. A mode's diffusivity sums its couplings to the others by the heat flux, and we gave that sum's delta function a Gaussian's standard deviation of 0.41 meV, which is four spacings of the lower half of the modes. The modes have Bose–Einstein statistics, and the structure is frozen at every temperature. Anharmonicity, the long free paths of sound waves, any electrons' heat and a film's interfaces are left out.", "known_error": "It usually reads low, and it failed its check on changes. For about 35 chalcogenide glasses and films at room temperature, it gave a median of about 0.75 of the measured value, and 0.6 to 1.15 for eight in ten. Most bulk selenides read about 0.7, as did Ge₂Sb₂Te₅, the best-measured film, while one laboratory's films and two Te-rich glasses mostly read high. It followed the changes among bulk Ge–Ga–Se glasses, but among like tellurides it did worse than assuming none. Other temperatures are unchecked, and many such glasses soften or crystallise below 600 K.", "at_300_k_w_per_m_k": 0.152, "along_x_y_and_z_at_300_k_w_per_m_k": [0.159, 0.114, 0.183], "by_temperature_w_per_m_k": {"100 K": 0.138, "150 K": 0.146, "200 K": 0.149, "250 K": 0.151, "300 K": 0.152, "400 K": 0.153, "500 K": 0.153, "600 K": 0.153}}, "dielectric_response": {"method": "Perturbation theory in r²SCAN+rVV10 by our DFT code, on one shifted k-point, with the ions' part from the harmonic modes at Γ. One soft mode can dominate that part in a cell.", "known_error": "These weren't checked against measurements, and defect levels in a quenched cell's gap can inflate them. In 99 chalcogenide cells the electronic constant was a median 6% above that of a method in VASP, and the static one 9%. In this cell, the program warned that the k-points may be too few for this response.", "electronic_dielectric_constant": 7.19, "static_dielectric_constant": 10.7, "mean_born_charges_e": {"Ge": 2.4, "Se": -1.38, "Si": 2.32, "Te": -0.4}}, "run_times": ["r²SCAN+rVV10 relaxation, perturbation theory with a field and Allen–Feldman sums in our DFT code (100 atoms): 1,042 s on 16 vCPUs (AMD EPYC)."]}